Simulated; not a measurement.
{"material": "amorphous Zr₄₇La₂₈Y₂₅ oxide", "family": "amorphous high-κ oxides", "design": {"base": "Zr", "second": "Y", "second_percent": 25, "third": "La", "third_percent": 28, "fourth": null, "fourth_percent": 0, "nitrogen": 0}, "nominal_atomic_percent": {"La": 10.24, "O": 63.44, "Y": 9.14, "Zr": 17.18}, "method": "One cell of this glass, which learned potentials quenched from the melt and DFT then relaxed. One cell's values scatter about the glass's. Springs kept the hot anions from pairing. So fast a quench leaves more disorder than a real glass has, and the composition may really crystallise or unmix. VASP then calculated the cells in r²SCAN+rVV10 at one k-point, without spin. A cell counts as relaxed if no force is over 0.15 eV/Å. A learned potential proposes how the ions follow a strain or a field, and directions in which it slides are pinned. That can leave one cell's modulus a fifth too high. The moduli are Voigt's averages, an upper bound. Neighbours are counted within 1.32 times the cation's usual distance to its three nearest anions, and their means are over the cations. The mean bond length averages each kind of bond's median. The formation energy is from the elements' crystals and molecules, whose runs had their own cutoff and k-meshes, with no correction. The electrons' responses are plain r²SCAN's. The spectrum is of independent electrons on a finer mesh, with the empty bands raised by HSE06's shift. Tauc's line is fitted where α is 30,000 to 200,000 per cm, and no gap is given where it ends well below the cells' lowest transitions. The index is at 633 nm, from ε∞ in a finite field, with that spectrum's dispersion.", "check_against_measurements": {"summary": "Against measurements on dense films and bulk glasses of oxides and oxynitrides, this method's mean error, and its root-mean-square error in a change, were: density 1% low and 5% (45 cases); Young's modulus 18% low and 21% (29 cases); index 1% high and 3% (34 cases); dielectric constant κ 3% low and 37% (76 cases); Tauc gap 13% low and 23% (31 cases, and 1 with no value). Over amorphous materials of all sorts, they were 1% high and 2% for 50 bond lengths, and 1% high and 13% for 53 coordination numbers. No formation energy or thermal conductivity was compared.", "properties": {"density": {"bar": "met", "least_change_taken_as_resolved": "12%"}, "Young's modulus": {"bar": "missed, with an error in a change of 21% (23% among films), against a bar of 11% and 64% for predicting no change", "least_change_taken_as_resolved": "26%"}, "refractive index": {"bar": "missed, with an error in a change of 4.1% among films, against a bar of 3.5% and 19% for predicting no change", "least_change_taken_as_resolved": "7%"}, "dielectric constant κ": {"bar": "missed, with an error in a change of 37% (45% among films), against a bar of 15% and 90% for predicting no change", "least_change_taken_as_resolved": "57%"}, "Tauc gap": {"bar": "missed, with an error in a change of 23%, against a bar of 9% and 39% for predicting no change", "least_change_taken_as_resolved": "26%"}, "mean bond length": {"bar": "missed, with an error in a change of 2.7% among films, against a bar of 2% and 22% for predicting no change", "least_change_taken_as_resolved": "4%"}, "mean coordination number": {"bar": "missed, with an error in a change of 13% (15% among films), against a bar of 10% and 69% for predicting no change", "least_change_taken_as_resolved": "17%"}}}, "known_limit": "In the comparison with measurements, five of nine films with much La or Zr had a calculated κ of 1.6 to 1.8 times the measured one, though two of LaLuO₃ had a third too little. So a rise in κ that comes from adding either may not be real.", "atoms_in_the_cell": {"La": 11, "O": 66, "Y": 9, "Zr": 18}, "density_g_per_cm3": 5.561, "youngs_modulus_gpa": 114.395, "mean_coordination": 6.368, "mean_bond_length_angstrom": 2.268, "formation_energy_ev_per_atom": -3.745, "static_dielectric_constant": 22.498, "refractive_index": 2.082, "tauc_gap_ev": 5.329, "bulk_modulus_gpa": 105.912, "shear_modulus_gpa": 43.332, "electronic_dielectric_constant": 4.201, "hse06_gap_between_levels_at_gamma_ev": 5.311, "failures": [], "structure_from_the_learned_potential": {"cubic_cell_side_angstrom": 11.455, "positions_angstrom": {"La": [[4.939, 1.12, 6.321], [10.765, 1.021, 9.237], [0.517, 10.797, 6.19], [0.905, 7.146, 4.962], [9.869, 3.551, 0.463], [3.928, 1.87, 2.84], [3.568, 8.509, 7.13], [4.086, 6.179, 2.816], [2.553, 9.73, 2.743], [9.246, 9.255, 3.996], [4.259, 10.998, 10.486]], "O": [[9.978, 3.88, 2.834], [1.959, 7.34, 2.85], [2.563, 6.329, 6.474], [3.662, 6.705, 8.893], [8.618, 0.037, 11.277], [5.285, 3.033, 4.723], [5.996, 1.595, 10.728], [0.048, 4.941, 4.527], [3.005, 0.116, 1.299], [2.75, 9.194, 9.333], [9.062, 6.421, 5.762], [5.738, 3.996, 1.903], [8.628, 8.345, 8.378], [11.174, 9.356, 2.205], [4.657, 8.772, 2.921], [5.941, 10.803, 0.695], [11.293, 2.017, 1.722], [0.684, 1.456, 7.437], [2.042, 9.218, 5.302], [2.986, 2.398, 6.45], [7.091, 11.382, 5.817], [4.558, 8.757, 0.05], [2.311, 2.998, 1.461], [10.678, 8.662, 5.878], [9.469, 5.837, 8.97], [0.411, 2.268, 4.403], [2.686, 4.284, 3.82], [11.395, 10.901, 11.079], [6.139, 1.109, 3.086], [0.524, 4.993, 1.284], [6.114, 6.804, 1.707], [8.147, 2.273, 1.902], [3.364, 3.201, 10.149], [7.491, 5.144, 4.042], [8.185, 8.794, 0.614], [4.652, 4.297, 7.914], [0.067, 10.405, 8.351], [7.046, 5.337, 7.273], [8.788, 0.076, 8.12], [0.43, 7.751, 8.43], [6.294, 10.643, 9.17], [6.856, 2.121, 8.027], [8.335, 2.417, 4.745], [7.243, 8.528, 5.245], [1.986, 0.638, 9.823], [3.781, 11.445, 4.15], [10.605, 8.312, 11.018], [4.945, 10.132, 6.496], [4.231, 1.236, 8.516], [10.158, 7.067, 3.082], [8.941, 2.46, 9.978], [6.478, 4.397, 9.922], [1.779, 8.503, 0.226], [9.269, 11.177, 2.378], [5.828, 7.614, 7.364], [0.58, 2.957, 10.613], [1.526, 6.054, 10.354], [7.159, 9.93, 2.811], [1.539, 3.993, 8.105], [5.021, 6.12, 4.981], [9.928, 0.106, 5.229], [6.352, 6.873, 10.36], [8.38, 5.456, 0.394], [3.734, 5.718, 0.398], [9.726, 2.766, 7.166], [11.417, 5.706, 6.966]], "Y": [[7.06, 9.612, 7.393], [3.787, 4.396, 5.829], [0.286, 7.274, 1.332], [8.404, 3.981, 8.437], [9.955, 1.586, 3.391], [1.333, 1.144, 0.413], [5.653, 10.185, 4.332], [8.595, 7.322, 10.398], [0.202, 3.433, 6.336]], "Zr": [[5.248, 2.877, 9.348], [6.425, 5.291, 0.446], [0.844, 3.69, 2.981], [1.54, 5.962, 8.256], [3.273, 7.442, 10.789], [6.191, 8.823, 1.31], [8.576, 1.15, 6.354], [2.015, 4.293, 11.312], [9.541, 5.447, 3.962], [9.919, 10.017, 0.715], [5.633, 6.012, 8.626], [2.36, 2.132, 8.477], [0.741, 9.273, 9.839], [10.032, 7.221, 7.444], [6.87, 6.539, 5.647], [6.912, 3.182, 3.466], [7.511, 0.705, 9.692], [7.382, 0.346, 1.659]]}}, "structure_relaxed_by_dft": {"cubic_cell_side_angstrom": 11.449, "positions_angstrom": {"La": [[4.949, 1.127, 6.336], [10.748, 1.013, 9.228], [0.505, 10.785, 6.176], [0.904, 7.137, 4.94], [9.859, 3.54, 0.457], [3.911, 1.88, 2.854], [3.557, 8.503, 7.117], [4.099, 6.174, 2.818], [2.559, 9.718, 2.723], [9.235, 9.253, 3.997], [4.254, 10.976, 10.484]], "O": [[9.993, 3.871, 2.841], [1.961, 7.332, 2.83], [2.551, 6.328, 6.463], [3.657, 6.681, 8.885], [8.629, 0.04, 11.261], [5.271, 3.022, 4.728], [6.009, 1.612, 10.742], [0.045, 4.928, 4.547], [3.015, 0.126, 1.288], [2.77, 9.173, 9.333], [9.053, 6.418, 5.767], [5.719, 4.01, 1.918], [8.608, 8.332, 8.366], [11.179, 9.367, 2.206], [4.661, 8.759, 2.934], [5.966, 10.788, 0.661], [11.289, 2.003, 1.716], [0.691, 1.45, 7.436], [2.041, 9.214, 5.292], [2.979, 2.379, 6.448], [7.085, 11.379, 5.808], [4.525, 8.747, 0.104], [2.302, 2.999, 1.466], [10.67, 8.66, 5.869], [9.463, 5.841, 8.974], [0.426, 2.25, 4.386], [2.675, 4.298, 3.828], [11.392, 10.908, 11.067], [6.136, 1.13, 3.062], [0.519, 4.991, 1.273], [6.128, 6.801, 1.706], [8.152, 2.286, 1.898], [3.364, 3.186, 10.163], [7.492, 5.138, 4.042], [8.188, 8.787, 0.633], [4.651, 4.278, 7.913], [0.058, 10.395, 8.342], [7.037, 5.327, 7.268], [8.77, 0.068, 8.113], [0.438, 7.757, 8.424], [6.285, 10.642, 9.166], [6.859, 2.121, 8.019], [8.327, 2.427, 4.746], [7.233, 8.531, 5.232], [1.993, 0.606, 9.812], [3.775, 11.432, 4.133], [10.599, 8.32, 11.0], [4.925, 10.145, 6.501], [4.233, 1.23, 8.526], [10.18, 7.068, 3.111], [8.929, 2.461, 9.965], [6.47, 4.402, 9.918], [1.77, 8.501, 0.22], [9.262, 11.175, 2.373], [5.82, 7.613, 7.352], [0.584, 2.948, 10.586], [1.525, 6.05, 10.345], [7.146, 9.942, 2.811], [1.572, 3.992, 8.079], [5.019, 6.094, 4.985], [9.911, 0.101, 5.223], [6.338, 6.88, 10.354], [8.382, 5.449, 0.388], [3.729, 5.706, 0.394], [9.733, 2.762, 7.164], [11.391, 5.691, 6.985]], "Y": [[7.055, 9.618, 7.396], [3.769, 4.391, 5.835], [0.277, 7.273, 1.33], [8.409, 3.989, 8.424], [9.949, 1.587, 3.389], [1.345, 1.151, 0.403], [5.644, 10.185, 4.338], [8.591, 7.322, 10.391], [0.223, 3.422, 6.33]], "Zr": [[5.243, 2.874, 9.352], [6.421, 5.286, 0.446], [0.831, 3.69, 2.969], [1.532, 5.963, 8.25], [3.271, 7.441, 10.778], [6.19, 8.824, 1.325], [8.565, 1.158, 6.354], [2.025, 4.299, 11.309], [9.535, 5.441, 3.977], [9.915, 10.019, 0.712], [5.626, 6.008, 8.621], [2.362, 2.122, 8.476], [0.749, 9.286, 9.84], [10.038, 7.232, 7.439], [6.867, 6.54, 5.649], [6.896, 3.183, 3.465], [7.505, 0.71, 9.691], [7.381, 0.354, 1.647]]}}, "run_times": ["melt and quench on the learned potential PET-MAD-S 1.6 (with VASP's single points, to correct its pressure), 6 runs (101 to 104 atoms): 3,866 to 8,899 s each on 4 vCPUs (AMD EPYC, Intel Xeon).", "r²SCAN+rVV10 relaxation in VASP, 6 runs (101 to 104 atoms): 620 to 2,541 s each on 16 vCPUs (AMD EPYC).", "r²SCAN response to a field in VASP, 4 runs (101 to 104 atoms): 1,755 to 3,298 s each on 16 vCPUs (AMD EPYC, Intel Xeon).", "r²SCAN+rVV10 force constants in VASP, 4 runs (101 to 104 atoms): 707 to 1,057 s each on 16 vCPUs (AMD EPYC, Intel Xeon).", "r²SCAN+rVV10 elastic constants in VASP, 6 runs (101 to 104 atoms): 1,125 to 2,900 s each on 16 vCPUs (AMD EPYC).", "HSE06 levels in VASP, 4 runs (101 to 104 atoms): 381 to 1,314 s each on 16 vCPUs (AMD EPYC).", "r²SCAN optical spectrum in VASP, 4 runs (101 to 104 atoms): 1,445 to 1,933 s each on 16 vCPUs (AMD EPYC, Intel Xeon)."]}